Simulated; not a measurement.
{"formula": "ScZr2TiBi2", "space_group": "I4mm", "property": "relaxed structure and formation energy", "method": {"name": "r²SCAN", "program": "dft", "known_error": "On compounds other than oxides and halides in our tests, it missed measured formation enthalpies by 0.06 eV per atom and volumes by 1.6% on average. Its competing phases and elements may have used any of our builds. Put on one zero, their energies agreed within 0.13 meV per atom in nine of ten, but about one magnetic run in fifty ended in another state."}, "notes": ["A learned potential took the relaxation's first steps, and DFT finished it. No distortion of lower symmetry was looked for, except any that an order of spins or orbitals brings, so the crystal may be unstable against one.", "The values with spin–orbit coupling rest on a further run, with no atom moved and the spins started along c. All the others leave it out. In our tests on four compounds of Pb, formation energies lay 0.12 eV per atom below measured enthalpies on average without the coupling, and 0.03 below with it.", "The hull is built from a list of measured and predicted phases of these elements, in the same method. Most of those were relaxed by a learned potential and then loosely by DFT, which in a few left the potential's cell as it was.", "In our tests the cohesive energies of 22 transition metals missed by 0.4 eV per atom on average, and a compound carries its elements' errors in proportion.", "Without spin–orbit coupling, which lowers free atoms of Tl, Pb, Bi and Po, the cohesive energy is too high.", "The states at the Fermi level are averaged over about 0.1 eV.", "A label such as Bi1 counts that element's sites, in the structure's order.", "Our list of phases has no other structure of this formula, so none was compared.", "r²SCAN can give a metal moments that are too large, or that the real one lacks, and can choose the wrong order."], "values": {"formation_energy_eV_per_atom": -0.414, "energy_above_hull_meV_per_atom": 85, "cohesive_energy_eV_per_atom": 4.52, "band_gap_eV": 0.0, "states_at_fermi_level_per_eV_per_atom": 0.82, "unenhanced_sommerfeld_coefficient_mJ_per_K2_per_mol_of_atoms": 1.92, "density_g_per_cm3": 8.07, "volume_Å3_per_atom": 23.77, "magnetic_order": "antiferromagnetic", "kind_of_order_is_decided_in_this_method": true, "net_moment_μB_per_formula_unit": 0.0, "formation_energy_with_spin_orbit_eV_per_atom": -0.381, "band_gap_with_spin_orbit_eV": 0.0, "states_at_fermi_level_with_spin_orbit_per_eV_per_atom": 0.81, "dimensions_of_bonding": 3, "is_polar": true, "nearest_neighbours_Å": {"Sc–Bi": 2.91, "Ti–Bi": 3.02, "Zr–Zr": 3.02}, "neighbours": {"Sc": "5 Bi (1 at 2.91 and 4 at 3.04 Å) and 4 Zr at 3.44 Å", "Zr": "4 Zr at 3.02 Å, 4 Bi (2 at 3.09 and 2 at 3.17 Å), 2 Ti at 3.23 Å and 2 Sc at 3.44 Å [cuboctahedron]", "Ti": "5 Bi (4 at 3.02 and 1 at 3.07 Å) and 4 Zr at 3.23 Å", "Bi1": "4 Sc at 3.04 Å, 1 Ti at 3.07 Å and 4 Zr at 3.17 Å", "Bi2": "1 Sc at 2.91 Å, 4 Ti at 3.02 Å and 4 Zr at 3.09 Å"}, "lowest_mixture_of_other_formulas": [{"formula": "ZrTi2Bi", "space_group": "Cmcm", "share_of_atoms": 0.333, "formation_energy_eV_per_atom": -0.318, "structure_is_from": "Alexandria"}, {"formula": "ScBi", "space_group": "P6_3/mmc", "share_of_atoms": 0.25, "formation_energy_eV_per_atom": -0.85, "structure_is_from": "our own calculations"}, {"formula": "Zr2Bi", "space_group": "I4/mmm", "share_of_atoms": 0.25, "formation_energy_eV_per_atom": -0.416, "structure_is_by_analogy": true}, {"formula": "ScZr2Bi", "space_group": "Cmcm", "share_of_atoms": 0.167, "formation_energy_eV_per_atom": -0.455, "structure_is_from": "Alexandria"}], "energy_above_that_mixture_meV_per_atom": 85}, "structure": {"cell": {"a": 4.269, "c": 15.657}, "sites": [["Sc", "2a", 0, 0, 0], ["Zr", "4b", 0, 0.5, 0.172], ["Ti", "2a", 0, 0, 0.3266], ["Bi", "2a", 0, 0, 0.5225], ["Bi", "2a", 0, 0, 0.8144]], "relaxed_in": "r²SCAN", "before_relaxation": {"source": "a calculated one from the Open Quantum Materials Database", "space_group": "I4mm", "cell": {"a": 4.224, "c": 15.709}, "sites": [["Sc", "2a", 0, 0, 0], ["Zr", "4b", 0, 0.5, 0.1707], ["Ti", "2a", 0, 0, 0.3288], ["Bi", "2a", 0, 0, 0.5193], ["Bi", "2a", 0, 0, 0.8151]]}}, "notes_on_the_results": {"notes": ["The formation energy is relative to hcp Sc (ferromagnetic in r²SCAN, unlike the real metal; the moments lower that metal by about 40 meV per Sc atom), ω-Zr (lower in r²SCAN than its usual form), ω-Ti (lower in r²SCAN than its usual form) and rhombohedral Bi."]}, "run_times": {"relaxation_and_ground_state": ["The learned potential PET-MAD, first guess at the structure, which DFT may not use (6 atoms): 18 s on 4 vCPUs (AMD EPYC).", "r²SCAN single point, 7 runs: from 7 s (6 atoms, 400 k-points, light settings) to 31 s (6 atoms, 800 k-points, spin-polarised) on 4 vCPUs (AMD EPYC), summing to 2.1 min.", "r²SCAN single point, 5 runs (spin-polarised): from 14 s (12 atoms, 200 k-points, light settings) to 2.0 min (24 atoms, 144 k-points, light settings) on 16 vCPUs, summing to 3.9 min.", "r²SCAN relaxation, 2 runs (spin-polarised, 6 steps): 12 s (6 atoms, 288 k-points) and 62 s (12 atoms, 160 k-points) on 16 vCPUs.", "r²SCAN single point with band energies (12 atoms, 320 k-points, bands at 166 k-points, spin-polarised): 44 s on 16 vCPUs (AMD EPYC).", "r²SCAN single point with density of states (12 atoms, 72 k-points, 576-point k-mesh for the density of states, spin-polarised): 35 s on 16 vCPUs (AMD EPYC).", "r²SCAN+SOC single point with density of states (12 atoms, 72 k-points, 576-point k-mesh for the density of states): 49 s on 16 vCPUs (AMD EPYC).", "Together these used 2.1 vCPU-hours."]}}